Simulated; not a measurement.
{"formula": "Bi2GeO5", "space_group": "Cmc2_1", "property": "point defect", "of": {"defect": "Ge vacancy"}, "method": {"name": "HSE06 supercell at one k-point, with the atoms relaxed from where r²SCAN left them after a search in PBEsol, and corrected for its size, with r²SCAN's changes of energy in a larger supercell of 144 atoms", "program": "VASP 6.6.1, with our DFT code for the band gap and the permittivities, and pydefect 0.10.1 for the correction", "known_error": "This sort of defect wasn't checked systematically, but donors' levels deeper than 0.1 eV were 0.3 eV from measured ones on average, and anion vacancies' 0.5 eV; those tests had no larger supercell and no relaxation in the hybrid."}, "notes": ["Charges from +4 to −4 were calculated, in a supercell of 64 atoms whose images lie 9.9 Å apart. There, at one mean-value k-point, away from Γ, VASP relaxed 71 defect structures with PBEsol, and then, with r²SCAN, the best at each charge that the defect held. A relaxation stops, often at its first step in the second functional, once it is predicted to gain under 4 meV more in the first or 8 meV in the second, and that gain is counted. One that runs out of steps may have up to 50 meV left. The size correction (after Kumagai and Oba) uses a static permittivity of 21 to 41 by axis.", "Each charge's spin was chosen at a k-point that splits degenerate levels, and in PBEsol unless another came close there, so a higher one may be the true one. Only the nearest neighbours are listed, so longer bonds may be left out.", "In such a compound of Bi, HSE06's gap may be too wide as well as too narrow, and the levels' depths err with it.", "The remaining notes are on the crystal's structure and ground state.", "With spin–orbit coupling a gap in r²SCAN is usually too narrow, so it needn't be nearer the real one than the gap without."], "caution": "Some of these results are doubtful; see the notes after them.", "values": {"host_band_gap_eV": 3.79, "stable_charges": null, "transition_levels": [{"charges": "+3/0", "above_valence_band_eV": null, "below_conduction_band_eV": null}, {"charges": "0/-4", "above_valence_band_eV": 2.02, "below_conduction_band_eV": 1.77}]}, "structure": {"cell": {"a": 15.722, "b": 5.519, "c": 5.401}, "sites": [["Bi", "8b", 0.1684, 0.2193, 0], ["Ge", "4a", 0, 0.3138, 0.4578], ["O", "4a", 0, 0.4163, 0.7719], ["O", "8b", 0.0959, 0.1682, 0.4065], ["O", "8b", 0.2481, 0.0146, 0.7236]], "relaxed_in": "r²SCAN", "starting_structure": "a calculated one from the Materials Project"}, "ground_state": {"method": "r²SCAN", "program": "our DFT code", "energy_above_hull_meV_per_atom": 9, "magnetic_order": "none"}, "notes_on_the_results": {"notes": ["VASP then relaxed the perfect cell and ten of the defect's structures in HSE06, on the same lattice. The perfect cell's atoms moved by up to 0.02 Å, which gained 0.08 eV, and the defect's structures were given the same moves beforehand. The valence-band top is the perfect cell's highest level, moved by r²SCAN's step from its k-point to the true top. The gap of 3.79 eV is HSE06's by our DFT code on r²SCAN's structure, plus the 0.03 eV by which relaxing widened it at the cell's k-point. These values leave out spin–orbit coupling, which narrows the ground state's gap by 0.27 eV.", "The study in r²SCAN has these doubts. The closed shell at a charge of +2 came out unstable beside a stable open one, from whose structure it wasn't started. So a lower form or spin of it may have been missed, and its energy and levels aren't settled. The hybrid started only from its structures, so a level beside a charge of +2 isn't settled here either.", "A hybrid can put a charge's structures and spins in another order than r²SCAN does, and tends to favour bonds between anions. So any other one that r²SCAN had relaxed was to be repeated too, if by r²SCAN's differences of energy it would come within 0.5 eV of being stable in HSE06, or within 0.8 eV where it has more such bonds than r²SCAN's choice. That added three relaxations, at a charge of +4, +2 and 0, but none of them changes the stable states. These states were compared only in the first supercell.", "With r²SCAN, VASP also relaxed the states that are stable or nearly so in a larger supercell, of 144 atoms whose images lie 12.6 Å apart, and corrected them likewise. That changed their energies by +0.20 eV at +3, +0.21 eV at +2, +0.18 eV at +1, +0.03 eV at 0, −0.01 eV at −1, +0.07 eV at −2, −0.16 eV at −3 and −0.09 eV at −4. HSE06 wasn't run in that cell, and its energies at those charges are given the same changes.", "As the Fermi level rises through the gap, the defect's charge seems to go from +3 to 0, then −4. (+3/0) isn't settled, and came out 0.77 eV above the valence-band top and 3.02 eV below the conduction-band bottom. It takes more than one electron at once (negative U), and there the charge +2 lies 0.15 eV higher and +1 lies 0.39 eV higher. (0/−4) lies 2.02 eV above the valence-band top and 1.77 eV below the conduction-band bottom. It takes more than one electron at once (negative U), and there the charge −1 lies 0.10 eV higher, −2 lies 0.10 eV higher and −3 lies 0.39 eV higher.", "Counting from the valence-band top, the study from r²SCAN's energies, in HSE06's gap of 3.76 eV on r²SCAN's structure, has (+3/0) at 0.75 eV; (0/−4) at 1.93 eV. Not all of that study's levels are settled.", "At a charge of −4, its 4 nearest O (at first 1.72 to 1.79 Å away) move by 0.3 to 0.8 Å outwards. At a charge of 0, with two unpaired electrons and 98% of the atoms' spin on two O, one O atom nearby moves 1.0 Å towards the site, and then has 1 O at 1.21 Å, while 2 other O atoms move 0.8 Å. At a charge of +3, with one unpaired electron and 91% of the atoms' spin on two O, one O atom nearby moves 1.8 Å, into the empty site, and then has 2 O at 1.29 to 1.43 Å, while one other O atom moves 1.1 Å.", "At a charge of −2 it can rearrange, but the best such structure that was found misses being stable by 0.10 eV where it comes nearest: one O atom nearby moves 2.0 Å, and then has 1 O at 1.44 Å.", "The defect's own relaxation in HSE06 gained 0.27 eV at +4, 0.23 eV at +3, 0.22 eV at +2, 0.16 eV at +1, 0.06 eV at 0, 0.08 eV at −1, 0.04 eV at −2, 0.07 eV at −3 and 0.03 eV at −4.", "The following capture's numbers are only for information, and aren't settled, since one of its two states isn't counted as stable. At a charge of −1 the defect can capture a hole from the valence-band top, which frees 2.13 eV. The atoms then move, by 7.3 amu^½ Å in mass-weighted distance, and give 1.77 eV to phonons, so the emission peaks at 0.36 eV. Of that relaxation, 0.32 eV is the correction for the cell's size, mostly for the ions' polarisation beyond it. The motion and its forces are only those within the cell. By the forces that set off that motion, the phonons' mean energy is 56 meV, and so the Huang–Rhys factor is 31. That makes the band 0.74 eV wide at half its height in the cold, and 0.83 eV at 300 K. The two states' parabolas cross 0.02 eV up, which is the classical barrier to capture without light. Any error in HSE06's gap passes into these energies. This capture is at the level (0/−1), 2.13 eV above the valence-band top and 1.66 eV below the conduction-band bottom. That isn't among the levels above, since the state at a charge of −1 misses being stable by 0.10 eV where it comes nearest. In that state, with one unpaired electron and 94% of the atoms' spin on two O, one O atom nearby moves 1.8 Å, and then has 1 O at 1.31 Å.", "At a charge of 0 at least one starting structure didn't settle, or rearranged the whole cell, and is left out. At a charge of −2 or above, the vacancy's holes can bond the anions around it in many ways. So further starting structures brought those anions together, or moved one towards the empty site. The most promising new structures, if any, were also relaxed in r²SCAN, and count where it finds them clearly lower. A still lower one isn't ruled out.", "The remaining notes are on the crystal's structure and ground state.", "Learned potentials relaxed some other structures of this formula and put them higher, and DFT didn't calculate them, so one may still be lower.", "Without spin–orbit coupling, a wide gap in r²SCAN of an oxide of Bi is typically within about 10% of the measured edge of absorption."]}, "run_times": {"this_property": ["Our DFT code, r²SCAN single point (16 atoms, 36 k-points): 23 s on 4 vCPUs (Intel Xeon).", "Our DFT code, HSE06 single point with band energies (16 atoms, 24 k-points, bands at 2 k-points): 41 s on 16 vCPUs (AMD EPYC).", "Our DFT code, r²SCAN single point with band energies (16 atoms, 100 k-points, bands at 4 k-points): 21 s on 4 vCPUs (AMD EPYC).", "Our DFT code, r²SCAN DFPT Γ-point phonons, permittivity and Born charges with their ground state (16 atoms, 36 k-points, further k-points of its own for the field's response): 37 s on 16 vCPUs (AMD EPYC).", "Our DFT code, r²SCAN DFPT Γ-point phonons with their ground state (16 atoms, 200 k-points): 93 s on 16 vCPUs (AMD EPYC).", "pydefect, finite-size charge corrections, 94 runs: 2 to 4 s each on 4 vCPUs, summing to 3.5 min.", "Its runs, timed or not, include those on the perfect crystal, and the semilocal search for the defect's structures."]}}